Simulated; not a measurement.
{"title": "Infrared bands before and after a step. Co-reactant's ligand exchange, on hydroxylated monoclinic HfO₂(-111), with 2.3 terminal OH and 2.3 bridging OH per nm²: first HfCl₄ binds at O–H and loses Cl as HCl; and in this step H₂O replaces the grafted group's Cl with OH, releasing HCl", "sort": "co-reactant's ligand exchange", "process": "Steps of this sort occur in a co-reactant's half-cycle of atomic layer deposition. These molecules and this surface are one of many combinations that were calculated for comparison, and need not be a working process.", "equation": "O–HfCl₃* + H₂O → O–HfCl₂(OH)* + HCl", "notation": "A star marks what is bound to the surface. The atoms before a grafted atom count the surface's hydrogens that its ligands have taken, and it may be bonded to more.", "surface": "hydroxylated monoclinic HfO₂(-111), with 2.3 terminal OH and 2.3 bridging OH per nm², carrying the product of O–H* + HfCl₄ → O–HfCl₃* + HCl. Its Hf atom is bonded to two O and one OH of the face's own", "molecules": ["HfCl₄, hafnium tetrachloride", "H₂O, water", "HCl, hydrogen chloride"], "series": [{"series": "on several surfaces: first HfCl₄ binds at X–H and loses Cl as HCl; and in this step H₂O replaces the grafted group's Cl with OH, releasing HCl", "what_changes": "the surface", "here": "hydroxylated monoclinic HfO₂(-111), with 2.3 terminal OH and 2.3 bridging OH per nm²"}, {"series": "on hydroxylated monoclinic HfO₂(-111), with 2.3 terminal OH and 2.3 bridging OH per nm²: first MCl₄ binds at O–H and loses Cl as HCl; and in this step H₂O replaces the grafted group's Cl with OH, releasing HCl", "what_changes": "the central atom M", "here": "Hf"}, {"series": "on hydroxylated monoclinic HfO₂(-111), with 2.3 terminal OH and 2.3 bridging OH per nm²: first HfL₄ binds at O–H and loses L as HL; and in this step H₂O replaces the grafted group's L with OH, releasing HL", "what_changes": "the ligand L", "here": "Cl"}, {"series": "on hydroxylated monoclinic HfO₂(-111), with 2.3 terminal OH and 2.3 bridging OH per nm²: H₂O replaces one Cl of grafted HfCl₄", "what_changes": "the number of ligands lost to the surface before", "here": 1}], "method": {"structures": "The slab was cut from the bulk crystal, with 3 trilayers, of which the lowest is held. Water was split on it, at places that were sought with the learned potential PET-MAD and ranked in r²SCAN+rVV10. Its back has the same ending, which is held too. The cell has r²SCAN+rVV10's own lattice constants. A terminal OH can lean over to bridge two Hf at almost no change of energy, so an adsorbate can move it. On the like face of ZrO₂ every OH is bridging. A learned potential (or in a few steps a rule) proposed the step's product, and r²SCAN+rVV10 in our DFT code relaxed it and the surface before the step. Lower forms may exist. The periodic cell is 11.87 by 12.09 Å at 114°, with about 10 Å of vacuum along z. For this record each method relaxed all but the 45 held atoms again, in that same cell, by our quasi-Newton optimiser on VASP's forces, to 0.015 eV/Å unless a doubt says otherwise.", "dft": "Plane-wave PAW DFT in VASP 6.6.1, with a cutoff of 520 eV, the Γ point alone, Gaussian smearing of 0.01 eV, a dipole correction, and no spin unless a note says so. A value is r²SCAN+rVV10's unless it names another method.", "vibrations": "Each method's force constants are from central differences of its forces, at ±0.03 Å, or ±0.015 Å for an H on C, N, O, F or another H. Only the atoms whose positions are listed move: the added and the reacting groups, some other groups whose bond to H the step stretches, shortens or turns, and some of the atoms that hold them. The others are held in place, and atoms that a translation of the slab relates share their constants.", "bands": "A band gathers nearby modes with one assignment, and gives their summed intensity and their mean wavenumber, weighted by the intensities of r²SCAN+rVV10's modes. Another method's modes, and those with every moving H replaced by D, are matched by overlap, and left out where that is poor. Modes under 300 cm⁻¹ aren't given, nor the slab's own, nor most that are dark because like groups move out of phase. A band's coupling is the kinetic energy that the held neighbours would have as free masses, as a share of its own. It's stated from 4%, where the band is less sure, and the band is left out from 8%, or from 30% for a ligand's own motion. Some that are given still lie among the slab's own phonons, and would mix with them.", "assignments": "Our code makes the assignments, by each bond's share of the potential energy and the bends' kinetic energies. Shares are rough for bends, and for bonds in a ring or a bridge, so a name with a share under half is unsure too. “On” lists a group's bonded neighbours, and a dash says nothing of a bond's order. Symmetric and antisymmetric compare a bridge's bonds to like atoms, and otherwise the like bonds of the atom that is named first. A skeletal bend changes the directions of the named atom's bonds to heavy atoms. Its share is scaled down above 1100 cm⁻¹, where such motion is mostly recoil. A force constant is the Cartesian one between the bond's two atoms, along the bond, and not a valence one.", "intensities": "An intensity is the usual double-harmonic one, per mole of cells, for only the named directions of the field. The normal one is from the slope of the whole cell's dipole, so it includes the slab's screening, and is that for a field in the vacuum. That slope is found from the forces in fields of ±0.1 V/Å in PBEsol, and otherwise from the displacements. The in-plane one sums both directions, from PBEsol's Born charges by perturbation theory, with no dipole correction. These are rough on so few k-points, and what their sum misses zero by is taken off the slab's own heavy atoms. ", "anharmonicity": "“With anharmonicity” is an estimate for stretches of H, which takes each bond as a Morse oscillator whose exponent is from DFT's forces at ±0.06 Å, with one exponent for all of a carbon's H. It's rough for hydrogen-bonded groups."}, "known_errors": ["Against 27 measured bands of groups on oxides and nitrides, mostly as powders or films, r²SCAN+rVV10's wavenumbers (with anharmonicity for stretches of H, and otherwise harmonic) are a median 1.5% off, or 27 cm⁻¹, with 11 too high. 25 are within 6%, and the worst is 9% off. Of 24 differences of 20 cm⁻¹ or more between like bands, 19 have the right sign, and their median error is 60%. 2 more measured bands couldn't be matched with a calculated one. 1 hadn't finished, and couldn't turn the verdict. That missed our marks, which were a median of 2.5%, nine in ten within 6%, four signs in five, and differences to 50%.", "Intensities weren't checked on surfaces. In 21 measured bands of 8 small gases, r²SCAN+rVV10's are a median 18% off, and lie between 0.7 and 1.6 times the measured ones, which are themselves unsure by 10 to 20%.", "The former's intensities of over 10 km/mol changed by a median of under 1% (at most 87%).", "The former's intensities of over 10 km/mol changed by a median 3% (at most 25%).", "Wavenumbers are unscaled, and are for this one structure at rest, with its periodic images moving in phase. Overtones, Fermi resonances, line widths, temperature, other conformers and sites, and coupling to groups that are held are all left out."], "before_the_step": {"moving_atoms": "Hf₅HO₃Cl₃", "modes_given": "6 of 36", "bands": [{"assignment": "O–H stretch of OH on two Hf", "at": "O121", "modes": 1, "harmonic_per_cm": {"r²SCAN+rVV10": 3787, "rev-vdW-DF2": 3654, "PBEsol": 3657}, "with_anharmonicity_per_cm": 3598, "harmonic_with_D_per_cm": 2756, "normal_intensity_km_per_mol": {"r²SCAN+rVV10": 1.9, "rev-vdW-DF2": 1.1, "PBEsol": 0.3}, "bond_Å": {"r²SCAN+rVV10": 0.962, "rev-vdW-DF2": 0.973, "PBEsol": 0.974}, "force_constant_eV_per_Å2": 48.8}, {"assignment": "bend of OH on two Hf", "at": "O121", "modes": 1, "harmonic_per_cm": {"r²SCAN+rVV10": 780, "rev-vdW-DF2": 763, "PBEsol": 733}}, {"assignment": "antisymmetric Hf–O stretch of O on three Hf", "at": "O116", "share_percent": 40, "mixed_with": "skeletal bend at Hf on Cl and six O (24%)", "modes": 1, "harmonic_per_cm": {"r²SCAN+rVV10": 668, "rev-vdW-DF2": 647, "PBEsol": 654}, "harmonic_with_D_per_cm": 678, "bond_Å": {"r²SCAN+rVV10": 2.02, "rev-vdW-DF2": 2.03, "PBEsol": 2.021}, "force_constant_eV_per_Å2": 9.9}, {"assignment": "Hf–O stretch of OH on two Hf", "at": "O121", "share_percent": 46, "mixed_with": "bend of OH on two Hf (25%)", "coupling_percent": 4, "modes": 1, "harmonic_per_cm": {"r²SCAN+rVV10": 605, "rev-vdW-DF2": 592, "PBEsol": 597}, "normal_intensity_km_per_mol": {"r²SCAN+rVV10": 0.2, "rev-vdW-DF2": 0.2, "PBEsol": 0.4}, "bond_Å": {"r²SCAN+rVV10": 2.047, "rev-vdW-DF2": 2.059, "PBEsol": 2.046}, "force_constant_eV_per_Å2": 11.4}, {"assignment": "bend of OH on two Hf", "at": "O121", "share_percent": 62, "mixed_with": "Hf–O stretch of OH on two Hf (31%)", "modes": 1, "harmonic_per_cm": {"r²SCAN+rVV10": 490, "rev-vdW-DF2": 477, "PBEsol": 469}, "harmonic_with_D_per_cm": 384}, {"assignment": "Hf–O stretch of OH on two Hf", "at": "O121", "coupling_percent": 5, "modes": 1, "harmonic_per_cm": {"r²SCAN+rVV10": 438, "rev-vdW-DF2": 420, "PBEsol": 425}, "harmonic_with_D_per_cm": 423, "in_plane_intensity_km_per_mol": {"PBEsol": 130}, "bond_Å": {"r²SCAN+rVV10": 2.146, "rev-vdW-DF2": 2.159, "PBEsol": 2.143}, "force_constant_eV_per_Å2": 6.4}], "strongest_left_out_for_their_coupling": ["antisymmetric Hf–O stretch of O on four Hf", "Hf–Cl stretch of Cl on Hf", "skeletal bend at Hf on three Cl and three O"], "agreement": "rev-vdW-DF2's wavenumbers lie a mean 3.0% below r²SCAN+rVV10's, and it agrees on the order of 7 of 7 pairs of bands 20 to 200 cm⁻¹ apart. PBEsol's wavenumbers lie a mean 3.4% below r²SCAN+rVV10's, and it agrees on the order of 7 of 7 pairs of bands 20 to 200 cm⁻¹ apart.", "positions_Å": "Hf91 2.11 9.09 13.32; O96 0.75 12.43 14.01; Hf98 2.73 13.02 13.45; Hf102 -0.45 14.30 13.71; Hf107 -0.72 10.76 13.81; O116 1.16 10.12 14.89; O121 2.75 12.80 15.58; H124 3.61 12.68 15.98; Hf126 1.08 11.73 16.08; Cl127 -0.01 14.03 16.39; Cl128 2.11 11.05 18.08; Cl129 -1.26 10.89 16.43"}, "after_the_step": {"moving_atoms": "Hf₅H₂O₄Cl₂", "modes_given": "13 of 39", "bands": [{"assignment": "O–H stretch of OH on two Hf", "at": "O121", "modes": 1, "harmonic_per_cm": {"r²SCAN+rVV10": 3782, "rev-vdW-DF2": 3647, "PBEsol": 3638}, "with_anharmonicity_per_cm": 3592, "harmonic_with_D_per_cm": 2752, "normal_intensity_km_per_mol": {"r²SCAN+rVV10": 1.4, "rev-vdW-DF2": 0.7, "PBEsol": 0.0}, "bond_Å": {"r²SCAN+rVV10": 0.963, "rev-vdW-DF2": 0.974, "PBEsol": 0.975}, "force_constant_eV_per_Å2": 48.6}, {"assignment": "O–H stretch of OH on two Hf", "at": "O130", "modes": 1, "harmonic_per_cm": {"r²SCAN+rVV10": 3730, "rev-vdW-DF2": 3600, "PBEsol": 3588}, "with_anharmonicity_per_cm": 3542, "harmonic_with_D_per_cm": 2713, "normal_intensity_km_per_mol": {"r²SCAN+rVV10": 0.9, "rev-vdW-DF2": 0.6, "PBEsol": 0.2}, "bond_Å": {"r²SCAN+rVV10": 0.967, "rev-vdW-DF2": 0.977, "PBEsol": 0.98}, "force_constant_eV_per_Å2": 47.1}, {"assignment": "bend of OH on two Hf", "at": "O130", "modes": 1, "harmonic_per_cm": {"r²SCAN+rVV10": 827, "rev-vdW-DF2": 802, "PBEsol": 793}, "harmonic_with_D_per_cm": 609}, {"assignment": "bend of OH on two Hf", "at": "O121", "modes": 1, "harmonic_per_cm": {"r²SCAN+rVV10": 775, "rev-vdW-DF2": 758, "PBEsol": 735}}, {"assignment": "antisymmetric Hf–O stretch of O on three Hf", "at": "O116", "share_percent": 34, "mixed_with": "bend of OH on two Hf (29%); skeletal bend at Hf on seven O (26%)", "modes": 1, "harmonic_per_cm": {"r²SCAN+rVV10": 711, "rev-vdW-DF2": 690, "PBEsol": 696}, "bond_Å": {"r²SCAN+rVV10": 2.008, "rev-vdW-DF2": 2.018, "PBEsol": 2.008}, "force_constant_eV_per_Å2": 11.0}, {"assignment": "bend of OH on two Hf", "at": "O130", "share_percent": 68, "mixed_with": "antisymmetric Hf–O stretch of O on three Hf (15%)", "modes": 1, "harmonic_per_cm": {"r²SCAN+rVV10": 674, "rev-vdW-DF2": 656, "PBEsol": 657}, "harmonic_with_D_per_cm": 525, "normal_intensity_km_per_mol": {"r²SCAN+rVV10": 0.0, "rev-vdW-DF2": 0.8, "PBEsol": 0.0}}, {"assignment": "Hf–O stretch of OH on two Hf", "at": "O121", "share_percent": 44, "mixed_with": "bend of OH on two Hf (24%); antisymmetric Hf–O stretch of O on four Hf (19%)", "modes": 1, "harmonic_per_cm": {"r²SCAN+rVV10": 605, "rev-vdW-DF2": 593, "PBEsol": 599}, "bond_Å": {"r²SCAN+rVV10": 2.06, "rev-vdW-DF2": 2.07, "PBEsol": 2.058}, "force_constant_eV_per_Å2": 10.9}, {"assignment": "antisymmetric Hf–O stretch of O on four Hf", "at": "O96", "share_percent": 38, "mixed_with": "Hf–O stretch of OH on two Hf (38%)", "coupling_percent": 6, "modes": 1, "harmonic_per_cm": {"r²SCAN+rVV10": 517, "rev-vdW-DF2": 504, "PBEsol": 505}, "harmonic_with_D_per_cm": 506, "normal_intensity_km_per_mol": {"r²SCAN+rVV10": 0.4, "rev-vdW-DF2": 0.1, "PBEsol": 5.9}, "bond_Å": {"r²SCAN+rVV10": 2.239, "rev-vdW-DF2": 2.239, "PBEsol": 2.235}, "force_constant_eV_per_Å2": 1.1}, {"assignment": "symmetric Hf–O stretch of OH on two Hf", "at": "O130", "share_percent": 55, "mixed_with": "antisymmetric Hf–O stretch of O on four Hf (30%)", "coupling_percent": 7, "modes": 1, "harmonic_per_cm": {"r²SCAN+rVV10": 511, "rev-vdW-DF2": 496, "PBEsol": 496}, "harmonic_with_D_per_cm": 500, "bond_Å": {"r²SCAN+rVV10": 2.097, "rev-vdW-DF2": 2.107, "PBEsol": 2.094}, "force_constant_eV_per_Å2": 9.1}, {"assignment": "bend of OH on two Hf", "at": "O121", "share_percent": 57, "mixed_with": "Hf–O stretch of OH on two Hf (31%)", "modes": 1, "harmonic_per_cm": {"r²SCAN+rVV10": 487, "rev-vdW-DF2": 473, "PBEsol": 464}, "harmonic_with_D_per_cm": 385}, {"assignment": "Hf–O stretch of OH on two Hf", "at": "O121", "coupling_percent": 5, "modes": 1, "harmonic_per_cm": {"r²SCAN+rVV10": 438, "rev-vdW-DF2": 420, "PBEsol": 427}, "harmonic_with_D_per_cm": 423, "bond_Å": {"r²SCAN+rVV10": 2.147, "rev-vdW-DF2": 2.161, "PBEsol": 2.143}, "force_constant_eV_per_Å2": 6.5}, {"assignment": "Hf–Cl stretch of Cl on Hf", "at": "Cl128", "share_percent": 43, "coupling_percent": 6, "modes": 2, "harmonic_per_cm": {"r²SCAN+rVV10": 359, "rev-vdW-DF2": 347, "PBEsol": 352}, "range_per_cm": [357, 377], "harmonic_with_D_per_cm": 353, "bond_Å": {"r²SCAN+rVV10": 2.353, "rev-vdW-DF2": 2.358, "PBEsol": 2.347}, "force_constant_eV_per_Å2": 12.7}], "strongest_left_out_for_their_coupling": ["antisymmetric Hf–O stretch of O on four Hf", "skeletal bend at Hf on seven O", "antisymmetric Hf–O stretch of OH on two Hf"], "agreement": "rev-vdW-DF2's wavenumbers lie a mean 3.0% below r²SCAN+rVV10's, and it agrees on the order of 28 of 28 pairs of bands 20 to 200 cm⁻¹ apart. PBEsol's wavenumbers lie a mean 3.1% below r²SCAN+rVV10's, and it agrees on the order of 28 of 28 pairs of bands 20 to 200 cm⁻¹ apart."}, "difference_spectrum": {"about": "r²SCAN+rVV10's harmonic spectrum of the moving groups alone, after the step less before, for a field along the normal, with Gaussian lines 20 cm⁻¹ wide at half height. These are its largest peaks above 950 cm⁻¹ that come from the bands given, each as the km/mol of one line of the same height. A band that only shifts makes a loss beside a gain, though one of the two can be too low or too weak to be listed. Gases aren't included. Nor are any groups that were held, whose intensities can change by as much or more, as an adsorbate screens or turns them.", "peaks": "none over 1 km/mol", "held_groups": "By PBEsol's forces in fields of ±0.1 V/Å, and with each bond as a local mode, the held bonds' stretches' summed normal intensity goes from 86 to 85 km/mol for 4 O–H."}, "run_times": ["r²SCAN+rVV10 relaxation in VASP, after a rough warm-up in PBEsol, 4 runs (129 to 130 atoms): 2,373 to 8,181 s each on 32 vCPUs (AMD EPYC, Intel Xeon).", "r²SCAN+rVV10 force constants and dipole derivatives by finite differences in VASP, after a rough warm-up in PBEsol, 12 runs (129 to 130 atoms): 2,085 to 18,353 s each on 32 vCPUs (AMD EPYC, Intel Xeon).", "rev-vdW-DF2 relaxation in VASP, after a rough warm-up in PBEsol, 4 runs (129 to 130 atoms): 1,270 to 13,518 s each on 16 vCPUs (AMD EPYC, Intel Xeon).", "rev-vdW-DF2 force constants and dipole derivatives by finite differences in VASP, after a rough warm-up in PBEsol, 10 runs (129 to 130 atoms): 1,737 to 19,084 s each on 16 vCPUs (AMD EPYC, Intel Xeon).", "PBEsol relaxation in VASP, after a rough warm-up in PBEsol, 4 runs (129 to 130 atoms): 653 to 7,932 s each on 16 vCPUs (AMD EPYC, Intel Xeon).", "PBEsol force constants and dipole derivatives by finite differences in VASP, after a rough warm-up in PBEsol, 10 runs (129 to 130 atoms): 995 to 9,406 s each on 16 vCPUs (AMD EPYC, Intel Xeon).", "PBEsol Born charges by perturbation theory in VASP, after a rough warm-up in PBEsol, 2 runs (129 to 130 atoms): 7,534 to 10,837 s each on 16 vCPUs (AMD EPYC).", "PBEsol forces in two fields along the normal in VASP, after a rough warm-up in PBEsol, 2 runs (129 to 130 atoms): 833 to 873 s each on 16 vCPUs (AMD EPYC)."]}